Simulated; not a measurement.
{"formula": "C10H6Br2Cl4CuN2", "space_group": "C2/c", "property": "electric field gradients and quadrupole couplings", "method": {"name": "r²SCAN+rVV10", "program": "dft", "known_error": "In our tests on 74 crystals, none a known magnet or with a U, 83 quadrupole couplings lay typically 10% from the measured ones, but small ones can be far off, and in four salts with nearly degenerate d orbitals Fe's Mössbauer splittings were mostly 1.6 to 3 times too large."}, "notes": ["The gradients are for atoms at rest. Vzz is the tensor's principal value of largest size. A coupling is the size of eQVzz/h, for the isotope's tabulated quadrupole moment Q (Stone, IAEA, INDC(NDS)-0833, 2021). A site's number counts its element's sites in the structure's order.", "The gradients are those of the magnetic state, whose order, uneven filling of the orbitals or slight distortion can give a site a gradient or an asymmetry that the structure's symmetry forbids. Where it makes a site's atoms differ, the largest is given. An NQR line leaves out the hyperfine field of that order, which would split it.", "Our tests had no ²H, and no ¹⁴N in a molecule. Where water or a CH₃, NH₃ or NH₄ group turns, a measured coupling is an average, and can be far smaller.", "The remaining notes are on the crystal's structure and ground state.", "r²SCAN binds monovalent Cu in halides too weakly against divalent Cu and the metal, by 0.3 to 0.5 eV for each Cu atom in our tests against measurement. So it makes the real CuCl, CuBr and CuI unstable, and halides with less Cu too stable.", "Without a U, the gap in r²SCAN+rVV10 of a compound with moments on an open d shell can be several times too narrow.", "r²SCAN+rVV10 can choose the wrong magnetic order, or give one to a crystal that really has none."], "caution": "Some of these results are doubtful; see the notes after them.", "structure": {"cell": {"a": 7.952, "b": 12.697, "c": 14.534, "beta": 91.54}, "sites": [["Cu", "4e", 0, 0.2034, 0.25], ["C", "8f", 0.0022, 0.2555, 0.9257], ["C", "8f", 0.059, 0.3156, 0.0786], ["C", "8f", 0.0682, 0.3317, 0.9845], ["C", "8f", 0.0728, 0.1677, 0.5361], ["C", "8f", 0.0814, 0.1581, 0.4416], ["N", "8f", 0.0142, 0.2313, 0.3849], ["H", "8f", 0.0098, 0.2652, 0.852], ["H", "8f", 0.1279, 0.4015, 0.9579], ["H", "8f", 0.1422, 0.0922, 0.4089], ["Br", "8f", 0.1588, 0.0598, 0.6134], ["Cl", "8f", 0.1424, 0.4075, 0.1536], ["Cl", "8f", 0.2374, 0.359, 0.7563]], "relaxed_in": "r²SCAN+rVV10", "starting_structure": "a measured one from the Crystallography Open Database"}, "values": {"sites": {"Cu": {"Vzz_1e21_V_per_m2": -9.43, "asymmetry": 0.4, "Vzz_axis": "along b", "isotope": "63Cu", "quadrupole_coupling_size_MHz": 50.2, "highest_NQR_line_MHz": 25.7}, "C1": {"Vzz_1e21_V_per_m2": 4.06, "asymmetry": 0.27}, "C2": {"Vzz_1e21_V_per_m2": -2.45, "asymmetry": 0.47}, "C3": {"Vzz_1e21_V_per_m2": 2.59, "asymmetry": 0.39}, "C4": {"Vzz_1e21_V_per_m2": -3.0, "asymmetry": 0.44}, "C5": {"Vzz_1e21_V_per_m2": -2.9, "asymmetry": 0.83}, "N": {"Vzz_1e21_V_per_m2": -5.09, "asymmetry": 0.27, "isotope": "14N", "quadrupole_coupling_size_MHz": 2.52, "highest_NQR_line_MHz": 2.06}, "H1": {"Vzz_1e21_V_per_m2": 2.76, "asymmetry": 0.05, "isotope": "2H", "quadrupole_coupling_size_MHz": 0.191, "highest_NQR_line_MHz": 0.146}, "H2": {"Vzz_1e21_V_per_m2": 2.83, "asymmetry": 0.06, "isotope": "2H", "quadrupole_coupling_size_MHz": 0.196, "highest_NQR_line_MHz": 0.15}, "H3": {"Vzz_1e21_V_per_m2": 2.77, "asymmetry": 0.09, "isotope": "2H", "quadrupole_coupling_size_MHz": 0.191, "highest_NQR_line_MHz": 0.147}, "Br": {"Vzz_1e21_V_per_m2": 78.3, "asymmetry": 0.09, "isotope": "79Br", "quadrupole_coupling_size_MHz": 585, "highest_NQR_line_MHz": 293}, "Cl1": {"Vzz_1e21_V_per_m2": 35.7, "asymmetry": 0.12, "isotope": "35Cl", "quadrupole_coupling_size_MHz": 70.6, "highest_NQR_line_MHz": 35.4}, "Cl2": {"Vzz_1e21_V_per_m2": 13.0, "asymmetry": 0.28, "isotope": "35Cl", "quadrupole_coupling_size_MHz": 25.6, "highest_NQR_line_MHz": 13.0}}}, "ground_state": {"method": "r²SCAN+rVV10", "program": "dft", "energy_above_hull_meV_per_atom": 255, "magnetic_order": "antiferromagnetic"}, "notes_on_the_results": {"notes": ["By Löwdin's projections, Cu's d orbitals hold 9.38 electrons, and dxy + dx²−y² − (dxz + dyz)/2 − dz² is −0.53, with z along the axis of Vzz. These counts move charge from anions to cations, so they compare only between sites with like neighbours, and to about 0.03 electron. A positive imbalance makes Vzz more positive, but uneven p orbitals, which aren't counted, often outweigh it.", "Where the asymmetry is near 1, Vzz's sign and axis say little.", "The remaining notes are on the crystal's structure and ground state.", "The spins lie 7.5 Å or more apart and hardly couple, so they would be paramagnetic at all but the lowest temperatures."]}, "run_times": {"this_property": ["r²SCAN+rVV10 single point with electric field gradients (100 atoms, 40 k-points, spin-polarised): 5.1 min on 16 vCPUs (Intel Xeon).", "r²SCAN+rVV10 single point (100 atoms, 40 k-points, spin-polarised): 8.4 min on 16 vCPUs (Intel Xeon).", "Together these used 3.6 vCPU-hours."]}}